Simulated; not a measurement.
{"formula": "Ti2Ni2AlBi", "space_group": "I-42d", "property": "point defect", "of": {"defect": "Al vacancy"}, "method": {"name": "r²SCAN supercell at one k-point, searched from several starting structures in PBEsol, corrected for its size, and set against HSE06's band edges", "program": "VASP 6.6.1, with our DFT code for the band edges and the permittivity, and pydefect 0.10.1 for the correction"}, "notes": ["The remaining notes are on the crystal's structure and ground state.", "Without spin–orbit coupling, the gap in r²SCAN of a compound of Pb, Bi or Po can be far wider than the real one, as it is in PbTe and Bi₂Te₃."], "caution": "Some of these results are doubtful; see the notes after them.", "values": {"host_band_gap_eV": 0.66, "stable_charges": [3, 2, 1, 0], "transition_levels": [{"charges": "+3/+2", "above_valence_band_eV": 0.22, "below_conduction_band_eV": 0.44}, {"charges": "+2/+1", "above_valence_band_eV": 0.3, "below_conduction_band_eV": 0.36}, {"charges": "+1/0", "above_valence_band_eV": 0.4, "below_conduction_band_eV": 0.26}], "formation_energy_with_fermi_level_at_valence_band_top_eV": {"+3": 2.7, "+2": 2.91, "+1": 3.21, "0": 3.61, "-1": 4.31, "-2": 5.11}, "formation_energy_with_fermi_level_in_mid_gap_eV": 3.55, "growth_for_these_energies": {"favours_the_defect": "most", "chemical_potentials_from_elements_at_0_K_eV": {"Al": -0.94}, "in_equilibrium_with": ["the phases into which the crystal would decompose, in its place", "solid Ti₅Bi₄ from Alexandria", "solid Ti₈Bi₉ from the Materials Project", "solid Ni₂TiAl from the Materials Project", "solid Ti₄NiBi₂ from the Materials Project"]}, "opposite_growth": {"chemical_potentials_from_elements_at_0_K_eV": {"Al": -0.6}, "in_equilibrium_with": ["the phases into which the crystal would decompose, in its place", "solid Ti₅Bi₄ from Alexandria", "solid Ti₈Bi₉ from the Materials Project", "solid Ni₂TiAl from the Materials Project", "solid Ti₆Ni₇Al₁₆ from the Materials Project"], "adds_to_formation_energy_eV": 0.34}, "unpaired_electrons": {"+3": 0, "+2": 1, "+1": null, "0": null}, "capture_of_a_carrier": {"charge_before": 2, "captures": "electron", "zero_phonon_line_eV": 0.36, "relaxation_energy_eV": 0.1, "mean_phonon_energy_meV": 21, "huang_rhys_factor": 4.8, "classical_barrier_to_nonradiative_capture_eV": 0.17, "emission_peak_if_radiative_eV": 0.26, "emission_width_at_300_K_eV": 0.17}}, "structure": {"cell": {"a": 5.872, "c": 11.739}, "sites": [["Ti", "8c", 0, 0, 0.2409], ["Ni", "8d", 0.2318, 0.25, 0.125], ["Al", "4a", 0, 0, 0], ["Bi", "4b", 0, 0, 0.5]], "relaxed_in": "r²SCAN", "starting_structure": "a calculated one from the Open Quantum Materials Database"}, "ground_state": {"method": "r²SCAN", "program": "our DFT code", "energy_above_hull_meV_per_atom": 49, "magnetic_order": "none"}, "notes_on_the_results": {"notes": ["Charges from +3 to −3 were calculated, in a supercell of 60 atoms whose images lie 11.0 Å apart. There, at one mean-value k-point, away from Γ, VASP relaxed 19 defect structures with PBEsol, and then, with r²SCAN, the best at each charge that the defect held. A relaxation stops, often at its first step in the second functional, once it is predicted to gain under 4 meV more in the first or 8 meV in the second, and that gain is counted. One that runs out of steps may have up to 50 meV left. The size correction (after Kumagai and Oba) uses a static permittivity of 30.", "Aligned by the mean electrostatic potential, HSE06's valence-band top lies 0.15 eV below r²SCAN's, and its conduction-band bottom 0.07 eV below r²SCAN's, whose gap is 0.58 eV with the supercell's settings. These values leave out spin–orbit coupling, which hardly changes the ground state's gap. Unless it is said below, a deep level stays put while those edges move, so its depth changes by that edge's shift.", "No negative state was found to be stable in the gap (though the crossing (0/−1) lies only 0.04 eV inside the conduction band).", "At a charge of +1, with two unpaired electrons and 60% of the atoms' spin on four Ti, its 4 nearest Ni (at first 2.48 Å away) move by under 0.05 Å on average, and its 6 nearest Ti (at first 2.83 to 2.94 Å away) move about 0.05 Å outwards. At a charge of 0, with three unpaired electrons and 75% of the atoms' spin on six Ti, its 4 nearest Ni (at first 2.48 Å away) move about 0.05 Å outwards, and its 6 nearest Ti (at first 2.83 to 2.94 Å away) move by under 0.05 Å on average. At a charge of +2, with one unpaired electron and 65% of the atoms' spin on three Ti, its 4 nearest Ni (at first 2.48 Å away) move about 0.05 Å inwards, and its 6 nearest Ti (at first 2.83 to 2.94 Å away) move about 0.1 Å outwards. At a charge of +3, its 4 nearest Ni (at first 2.48 Å away) move about 0.05 Å inwards, and its 6 nearest Ti (at first 2.83 to 2.94 Å away) move about 0.1 Å outwards.", "These energies put the crystal 49 meV per atom above its competing phases of other formulas, so it is taken as level with them, which narrows the chemical potentials' range or fixes them.", "At a charge of +2 the defect can capture an electron from the conduction-band bottom, which frees 0.36 eV. The atoms then move, by 2.7 amu^½ Å in mass-weighted distance, and give 0.10 eV to phonons, so the emission peaks at 0.26 eV. By the forces that set off that motion, the phonons' mean energy is 21 meV, and so the Huang–Rhys factor is 4.8. That makes the band 0.11 eV wide at half its height in the cold, and 0.17 eV at 300 K. The two states' parabolas cross 0.17 eV up, which is the classical barrier to capture without light. Any error in HSE06's gap passes into these energies. Stiff modes rule the phonons' mean energy, so the Huang–Rhys factor is a lower bound. In our tests in GaN, this method's emission peaks were 0.15 to 0.9 eV too low.", "The spin isn't settled, since with no unpaired electrons the charge of +1 lies only about 0.15 eV higher than with two; and with one unpaired electron the charge of 0 lies only about 0.13 eV higher than with three. That near the valence-band top, and at so high a charge, (+3/+2) may not lie in the gap at all, given the error of the correction for the cell's size.", "These numbers aren't settled, and are only for information. With the Fermi level at the valence-band top, the formation energy came out at 6.00 eV at a charge of −3.", "The charges +2 and +1 are stable by 0.05 eV at most, which is within this method's error, so they may not all be stable. Each charge's spin was chosen at a k-point that splits degenerate levels, and in PBEsol unless another came close there, so a higher one may be the true one."], "on_the_method": {"known_error": "This sort of defect wasn't checked systematically, but donors' levels deeper than 0.1 eV were 0.4 eV from measured ones on average, and anion vacancies' 0.6 eV; formation energies were 0.5 eV off for Schottky and Frenkel pairs, nearly all in halides, and a like calculation of neutral oxygen vacancies was 0.8 eV off."}}, "run_times": {"this_property": ["Our DFT code, r²SCAN single point (12 atoms, 75 k-points): 6 s on 4 vCPUs (AMD EPYC).", "Our DFT code, HSE06 single point with band energies (12 atoms, 75 k-points, bands at 3 k-points): 64 s on 16 vCPUs (AMD EPYC).", "Our DFT code, r²SCAN single point with band energies (12 atoms, 5×5×5 k-mesh, bands at 4 k-points): 17 s on 4 vCPUs (Intel Xeon).", "Our DFT code, r²SCAN DFPT Γ-point phonons, permittivity and Born charges with their ground state (12 atoms, 200 k-points, further k-points of its own for the field's response): 92 s on 16 vCPUs (AMD EPYC).", "pydefect, finite-size charge corrections, 26 runs: 2 to 5 s each on 4 vCPUs, summing to 92 s.", "Its runs, timed or not, include those on the perfect crystal, and any on an element, but not those behind its hull of competing phases."]}}